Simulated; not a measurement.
{"formula": "SrYAgS3", "space_group": "C2/m", "property": "band gap under pressure", "method": {"name": "r²SCAN, from cells of slightly less and more volume with the shape and atoms relaxed, at 0 K", "program": "dft", "known_error": "In our tests of r²SCAN on nine mostly stiff crystals without moments, the gap's dE/d ln V was on average 1.0 eV from the measured one and its dE/dP 7 meV per GPa, though a soft crystal's error per GPa can be many times that."}, "notes": ["The remaining notes are on the crystal's structure and ground state.", "r²SCAN puts Cu's and Ag's filled d levels too high, so such a compound's gap is typically 0.6 to 1.1 eV too narrow, and can close."], "structure": {"cell": {"a": 17.332, "b": 3.971, "c": 8.362, "beta": 103.61}, "sites": [["Ag", "4i", 0.021, 0, 0.7119], ["Sr", "4i", 0.3668, 0, 0.9297], ["Y", "4i", 0.3354, 0, 0.4137], ["S", "2a", 0, 0, 0], ["S", "2d", 0, 0.5, 0.5], ["S", "4i", 0.1724, 0, 0.3614], ["S", "4i", 0.1802, 0, 0.819]], "relaxed_in": "r²SCAN", "starting_structure": "a calculated one, made by putting other elements into a structure from the Materials Project or the Crystallography Open Database and relaxing it with the learned potential PET-OMat"}, "values": {"gap_slope_with_pressure_meV_per_GPa": -51.2, "gap_slope_with_log_volume_eV": 3.26, "least_direct_gap_slope_with_log_volume_eV": 3.19, "hydrostatic_bulk_modulus_GPa": 63.6}, "ground_state": {"method": "r²SCAN", "program": "dft", "energy_above_hull_meV_per_atom": 4, "band_gap_eV": 1.18, "magnetic_order": "none"}, "notes_on_the_results": {"notes": ["With 2% less and more volume (steps of 0.02 in ln V), and the shape and atoms relaxed, the pressure changes by +1.33 and −1.21 GPa, which is a bulk modulus of 63.6 GPa. Each 1% of volume changes a by 0.36%, b by 0.32% and c by 0.32%, and the angles too.", "The r²SCAN gap changes by −66 meV when squeezed and by +64 meV when stretched, so dE/d ln V is 3.26 eV and dE/dP is −51.2 meV per GPa.", "The least direct gap changes by −65 meV when squeezed and by +63 meV when stretched, so its dE/d ln V is 3.19 eV and its dE/dP is −50.1 meV per GPa."]}, "run_times": {"this_property": ["r²SCAN relaxation in a fixed cell, 7 runs (12 atoms, 160 k-points): from 8 s (1 step) to 21 s (5 steps) on 16 vCPUs (AMD EPYC), summing to 1.9 min.", "r²SCAN single point with band energies, 3 runs (12 atoms, 36 k-points, bands at 44 k-points): 13 to 17 s each on 4 vCPUs (AMD EPYC), summing to 46 s.", "Together these used 34 vCPU-minutes."]}}